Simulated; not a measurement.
{"formula": "Zr2TiAg2", "space_group": "Cmmm", "property": "electric field gradients and quadrupole couplings", "method": {"name": "r²SCAN", "program": "dft", "known_error": "In our tests on 74 crystals, 83 quadrupole couplings of various elements lay typically 10% from the measured ones, and within 25% four times in five, though small ones can be far off."}, "notes": ["The gradients are for atoms at rest. Vzz is the tensor's principal value of largest size. A coupling is the size of eQVzz/h, for the isotope's tabulated quadrupole moment Q (Stone, IAEA, INDC(NDS)-0833, 2021)."], "caution": "Some of these results are doubtful; see the notes after them.", "structure": {"cell": {"a": 3.057, "b": 21.749, "c": 3.033}, "sites": [["Zr", "4i", 0, 0.096, 0], ["Ti", "2c", 0.5, 0, 0.5], ["Ag", "4j", 0, 0.304, 0.5]], "relaxed_in": "r²SCAN", "starting_structure": "a calculated one from the Alexandria database"}, "values": {"sites": {"Zr": {"Vzz_1e21_V_per_m2": -2.31, "asymmetry": 0.39, "isotope": "91Zr", "quadrupole_coupling_size_MHz": 9.83, "highest_NQR_line_MHz": 2.86}, "Ti": {"Vzz_1e21_V_per_m2": -0.37, "asymmetry": 0.61, "Vzz_axis": "along c (towards a neighbouring Ti)", "isotope": "49Ti", "quadrupole_coupling_size_MHz": 2.24, "highest_NQR_line_MHz": 0.461}, "Ag": {"Vzz_1e21_V_per_m2": 1.35, "asymmetry": 0.35}}}, "ground_state": {"method": "r²SCAN", "program": "dft", "energy_above_hull_meV_per_atom": 107, "magnetic_order": "none"}, "notes_on_the_results": {"notes": ["At Ti, a coarser mesh of k-points changes the gradient by 7%.", "At Zr and Ag, a coarser mesh of k-points may change the gradient by up to a quarter, or by 0.04 × 10²¹ V/m² where it is small."]}, "run_times": {"this_property": ["r²SCAN single point with electric field gradients (5 atoms, 4,032 k-points): 15 s on 16 vCPUs (AMD EPYC).", "r²SCAN single point with electric field gradients (5 atoms, 1,764 k-points): 39 s on 4 vCPUs (Intel Xeon).", "Together these used 6.6 vCPU-minutes."]}}